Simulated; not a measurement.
{"formula": "PdAu2F8", "space_group": "P2_1/c", "property": "altermagnetism and spin splitting", "method": {"name": "r²SCAN", "program": "dft", "known_error": "Its classing of a given order agreed with a second analysis for all 137 antiferromagnets in our tests, and r²SCAN overstated the largest splitting by 40% in the one metal that we set against photoemission (Yang et al., arXiv:2405.12575)."}, "notes": ["A mean splitting is over a k-mesh with points where symmetry allows no splitting, which in our tests made it typically 5% too low, and can hide most of a small one.", "The search can miss an order that alternates from cell to cell, which would be no altermagnet. In our tests on 166 altermagnets that such a search had put below all other sorts of order, a missed one cut that lead by over 25% in a quarter of them, and lay below the altermagnet in two.", "The remaining notes are on the crystal's structure and ground state.", "r²SCAN can choose the wrong magnetic order, or give one to a crystal that really has none."], "caution": "The crystal's structure or ground state is in some doubt; see the notes after the results.", "values": {"is_altermagnet": true, "largest_spin_moment_within_a_sphere_μB": 1.38, "wave_type": "d", "mean_splitting_in_the_top_1_eV_of_filled_states_eV": 0.008, "mean_splitting_in_the_bottom_1_eV_of_empty_states_eV": 0.02, "largest_splitting_in_those_filled_states_eV": 0.082, "is_clearly_below_other_sorts_of_order": true, "best_other_order_less_best_altermagnet_meV_per_magnetic_atom": 1.2}, "structure": {"cell": {"a": 5.184, "b": 10.939, "c": 7.657, "beta": 133.35}, "sites": [["Pd", "2a", 0, 0, 0], ["Au", "4e", 0.2526, 0.186, 0.5174], ["F", "4e", 0.0655, 0.6029, 0.2941], ["F", "4e", 0.0691, 0.1552, 0.8574], ["F", "4e", 0.4418, 0.0284, 0.6787], ["F", "4e", 0.4547, 0.7294, 0.1819]], "relaxed_in": "r²SCAN", "starting_structure": "a measured one from the Crystallography Open Database"}, "ground_state": {"method": "r²SCAN", "program": "dft", "energy_above_hull_meV_per_atom": 0, "magnetic_order": "antiferromagnetic"}, "notes_on_the_results": {"notes": ["In the calculated order, spins are parallel out to 5.57 Å, and opposed in all of the Pd–Pd pairs at 6.65 Å and in all at 6.68 Å. The real crystal's pattern can be another.", "It is an altermagnet, of d-wave type. No translation or inversion takes one spin's atoms to the other's, but a twofold screw rotation does. So the two spins' bands are split, with a sign that changes across two surfaces through Γ. Of the orders that were searched, the best that isn't an altermagnet lies 1.2 meV per Pd higher. That compares the best order of each sort on the structure and k-points of the search's rougher runs, and so leaves out what each gains by relaxing. Some planes of its magnetic atoms lie 5.5 Å apart, and with the spins reversed in every other period across those it would be no altermagnet. With no atom moved, that order lies 1.8 meV per Pd higher. The energy that is given for the best other order counts that one too.", "The splittings leave out spin–orbit coupling, and are between each band and the same band of the other spin at its k-point. The largest splitting found in the top 1 eV of the filled states is 0.082 eV, between −1.05 and −0.97 eV from the valence top, at a point near k = (0.17, 0.28, −0.19). Bands are paired in order of energy, which understates a splitting where they cross. Here k is in the reciprocal axes of the conventional cell.", "The remaining notes are on the crystal's structure and ground state.", "Without a U, the gap in r²SCAN of a compound with moments on an open d shell can be several times too narrow."]}, "run_times": {"this_property": ["r²SCAN single point, 2 runs (spin-polarised): 12 s (22 atoms, 36 k-points) and 44 s (44 atoms, 18 k-points) on 16 vCPUs (AMD EPYC)."]}}